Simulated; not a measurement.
{"formula": "RbY2InSe4", "space_group": "P-6m2", "property": "effective masses", "method": {"name": "r²SCAN+rVV10 without spin–orbit coupling or phonons, as the bare bands' conductivity masses, averaged over each edge's carriers at 300 K", "program": "The DFT code and BoltzTraP2 26.3.1", "known_error": "In our tests against HSE06 with spin–orbit coupling, r²SCAN's mean masses were 8% off for the electrons of 12 semiconductors and 13% off for the holes of nine, which were mostly too light."}, "notes": ["A carrier's mass is the harmonic mean over directions.", "The distance to the next band is the least at one k-point, among the states within 0.1 eV of the edge.", "Spin–orbit coupling on its heavy atoms can change the masses markedly.", "The remaining notes are on the crystal's structure and ground state.", "The gap in r²SCAN+rVV10 is typically 20 to 30% too narrow, by our tests."], "structure": {"cell": {"a": 4.146, "c": 15.624}, "sites": [["Rb", "1a", 0, 0, 0], ["Y", "2h", "1/3", "2/3", 0.2549], ["In", "1f", "2/3", "1/3", 0.5], ["Se", "2g", 0, 0, 0.357], ["Se", "2i", "2/3", "1/3", 0.1536]], "relaxed_in": "r²SCAN+rVV10", "starting_structure": "a calculated one from the Open Quantum Materials Database"}, "values": {"electron_mass_mₑ": 0.75, "electron_masses_by_direction_mₑ": {"in the ab plane": 0.51, "along c": 12}, "electron_density_of_states_mass_mₑ": 2.3, "effective_density_of_conduction_states_at_300_K_per_cm3": 9e+19, "conduction_bottom_at": "M", "distance_to_the_next_conduction_band_eV": 0.15, "hole_mass_mₑ": 0.73, "hole_masses_by_direction_mₑ": {"in the ab plane": 1.6, "along c": 0.35}, "hole_density_of_states_mass_mₑ": 1.4, "effective_density_of_valence_states_at_300_K_per_cm3": 4.2e+19, "valence_top_at": "A", "distance_to_the_next_valence_band_eV": 0.78}, "ground_state": {"method": "r²SCAN+rVV10", "program": "dft", "energy_above_hull_meV_per_atom": 20, "magnetic_order": "none"}, "run_times": {"this_property": ["r²SCAN+rVV10 single point with band energies, 3 runs (8 atoms, 72 k-points): from 15 s (bands at 28 k-points) to 17 s (bands at 10 k-points) on 4 vCPUs (Intel Xeon), summing to 47 s.", "r²SCAN+rVV10 single point with band energies, 4 runs (8 atoms, 72 k-points): from 10 s to 24 s (both of those: bands at 320 k-points) on 16 vCPUs, summing to 73 s.", "BoltzTraP2, band interpolation and Boltzmann transport (8 atoms, 4 bands, 330 irreducible k-points): 15 s on 4 vCPUs (AMD EPYC).", "Together these used 24 vCPU-minutes."]}}